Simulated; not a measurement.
{"formula": "MnRhIr2", "space_group": "I4/mmm", "property": "plasma frequency and Fermi velocity", "method": {"name": "r²SCAN", "program": "The DFT code and BoltzTraP2 26.3.1", "known_error": "In our tests on 28 metals, its plasma frequencies missed the measured ones by 13% in the median and were mostly too high, most of all in the magnets Fe and FeSn, at 1.7 and 2.6 times the measured."}, "notes": ["BoltzTraP2 interpolated the bands from 1105 irreducible k-points. The sums over the Fermi surface are at 300 K, without spin–orbit coupling. The plasma frequency is Drude's, unscreened. All electrons are taken to have one mean free path λ, which isn't calculated. Correlations that make electrons heavier are left out.", "These are the figures of the magnetic order that is given, and can change much with that order.", "The remaining notes are on the crystal's structure and ground state.", "r²SCAN can give a metal moments that are too large, or that the real one lacks, and can choose the wrong order."], "values": {"plasma_frequency_eV": 5.48, "rms_fermi_velocity_1e5_m_per_s": 4.06, "resistivity_times_mean_free_path_1e-16_ohm_m2": 7.42, "lowest_plasma_frequency_eV": 4.2, "highest_plasma_frequency_eV": 6.02, "resistivity_times_mean_free_path_along_best_axis_1e-16_ohm_m2": 6.36, "resistivity_times_mean_free_path_along_worst_axis_1e-16_ohm_m2": 11.2}, "structure": {"cell": {"a": 3.809, "c": 7.643}, "sites": [["Mn", "2a", 0, 0, 0], ["Rh", "2b", 0, 0, 0.5], ["Ir", "4d", 0, 0.5, 0.25]], "relaxed_in": "r²SCAN", "starting_structure": "a calculated one from the Alexandria database"}, "ground_state": {"method": "r²SCAN", "program": "dft", "energy_above_hull_meV_per_atom": 21, "magnetic_order": "antiferromagnetic"}, "notes_on_the_results": {"notes": ["The plasma frequency is 6.02 eV in the ab plane and 4.20 along c, with a root mean square of 5.48. On their own k-mesh, these sums have 0.97 states per eV and atom at the Fermi level.", "The resistivity times λ is 6.36 × 10⁻¹⁶ Ω m² in the ab plane and 11.2 along c, with a harmonic mean of 7.42."]}, "run_times": {"this_property": ["r²SCAN single point with band energies, 8 runs (8 atoms, 810 k-points, spin-polarised): from 24 s (bands at 75 k-points) to 45 s (bands at 320 k-points) on 16 vCPUs (Intel Xeon), summing to 4.2 min.", "BoltzTraP2, band interpolation and Boltzmann transport, 4 runs (8 atoms): from 7 s (18 bands, 75 irreducible k-points) to 16 s (20 bands, 1,105 irreducible k-points) on 4 vCPUs (Intel Xeon), summing to 42 s.", "Together these used 69 vCPU-minutes."]}}